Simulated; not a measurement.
{"series": "A free film of a compound in the phase polar orthorhombic (Pca2₁) with (001) faces, 6 layers of cations thick, at its crystal's own lattice, with 1 × (O replaced by N on the polarisation's positive face and O replaced by F on its negative one) in the cell", "what_changes": "the compound", "about": "These values are gathered from the members' own records, and the series may have further members that aren't given here. A pair of members is compared in the methods that have both. The methods disagree on it if two put it in opposite orders, each by more than any stated margin, and it's otherwise too close to tell if one is within that margin. Signs are counted likewise. A percentage is null where the mean size is within the margin. Agreement between methods doesn't show that they're right.", "quantities": [{"quantity": "the mean surface energy of its two faces, against free HF, NH3 and H2O at 0 K, in J/m²", "methods_and_checks": ["Single points, in VASP unless another code is named, on r²SCAN+rVV10 structures that the learned potential PET-MAD searched, at 0 K with static nuclei. One-shot HSE06 is HSE06's energy and levels on r²SCAN+rVV10's orbitals, without self-consistency. It hasn't been checked against measurements. A search with twice the effort, from another seed, found a lower form, by over 0.02 J/m², in 3 of 34 films with an ending or moved ions that keep their phase. The largest gain was 0.09 J/m², or 8% of their mean surface energy. The records give the forms so found, but a film with no such start may have missed as much."], "members": [{"member": "HfO2", "r²SCAN+rVV10": 2.664, "r²SCAN": 2.409, "PBEsol": 2.225, "LDA": 2.468, "one-shot HSE06": 2.214, "HSE06": 2.208}, {"member": "ZrO2", "r²SCAN+rVV10": 2.42, "r²SCAN": 2.18, "PBEsol": 2.001, "LDA": 2.248, "one-shot HSE06": 2.024, "HSE06": 2.021}, {"member": "Hf0.5Zr0.5O2", "r²SCAN+rVV10": 2.543, "r²SCAN": 2.294, "PBEsol": 2.115, "LDA": 2.359, "one-shot HSE06": 2.122, "HSE06": 2.12}], "agreement": {"margin": 0.02, "all methods": {"on_each_member's_sign": {"agree": 3, "disagree": 0}, "on_each_pair's_order": {"agree": 3, "disagree": 0}}, "r²SCAN against r²SCAN+rVV10": {"on_each_member's_sign": {"agree": 3, "disagree": 0}, "on_each_pair's_order": {"agree": 3, "disagree": 0}, "mean_difference": -0.248, "mean_absolute_difference_as_percent_of_the_mean_size": 9.8, "mean_absolute_difference_in_changes_between_members_as_percent_of_their_mean_size": 6.1}, "PBEsol against r²SCAN+rVV10": {"on_each_member's_sign": {"agree": 3, "disagree": 0}, "on_each_pair's_order": {"agree": 3, "disagree": 0}, "mean_difference": -0.429, "mean_absolute_difference_as_percent_of_the_mean_size": 16.9, "mean_absolute_difference_in_changes_between_members_as_percent_of_their_mean_size": 8.2}, "LDA against r²SCAN+rVV10": {"on_each_member's_sign": {"agree": 3, "disagree": 0}, "on_each_pair's_order": {"agree": 3, "disagree": 0}, "mean_difference": -0.184, "mean_absolute_difference_as_percent_of_the_mean_size": 7.2, "mean_absolute_difference_in_changes_between_members_as_percent_of_their_mean_size": 9.8}, "one-shot HSE06 against r²SCAN+rVV10": {"on_each_member's_sign": {"agree": 3, "disagree": 0}, "on_each_pair's_order": {"agree": 3, "disagree": 0}, "mean_difference": -0.422, "mean_absolute_difference_as_percent_of_the_mean_size": 16.6, "mean_absolute_difference_in_changes_between_members_as_percent_of_their_mean_size": 22.1}, "HSE06 against r²SCAN+rVV10": {"on_each_member's_sign": {"agree": 3, "disagree": 0}, "on_each_pair's_order": {"agree": 3, "disagree": 0}, "mean_difference": -0.426, "mean_absolute_difference_as_percent_of_the_mean_size": 16.8, "mean_absolute_difference_in_changes_between_members_as_percent_of_their_mean_size": 23.4}}}, {"quantity": "the film's energy over the compound's usual crystal, against free HF, NH3 and H2O at 0 K, in meV per cation", "methods_and_checks": ["Single points, in VASP unless another code is named, on r²SCAN+rVV10 structures that the learned potential PET-MAD searched, at 0 K with static nuclei. One-shot HSE06 is HSE06's energy and levels on r²SCAN+rVV10's orbitals, without self-consistency. It hasn't been checked against measurements. A search with twice the effort, from another seed, found a lower form, by over 0.02 J/m², in 3 of 34 films with an ending or moved ions that keep their phase. The largest gain was 0.09 J/m², or 8% of their mean surface energy. The records give the forms so found, but a film with no such start may have missed as much."], "members": [{"member": "HfO2", "r²SCAN+rVV10": 770.9, "r²SCAN": 718.1, "PBEsol": 666.4, "LDA": 721.2, "one-shot HSE06": 675.3, "HSE06": 674.3}, {"member": "ZrO2", "r²SCAN+rVV10": 706.6, "r²SCAN": 655.4, "PBEsol": 608.0, "LDA": 664.2, "one-shot HSE06": 624.3, "HSE06": 623.9}, {"member": "Hf0.5Zr0.5O2", "r²SCAN+rVV10": 738.8, "r²SCAN": 686.4, "PBEsol": 637.5, "LDA": 692.7, "one-shot HSE06": 650.6, "HSE06": 650.3}], "agreement": {"margin": 3.0, "all methods": {"on_each_member's_sign": {"agree": 3, "disagree": 0}, "on_each_pair's_order": {"agree": 3, "disagree": 0}}, "r²SCAN against r²SCAN+rVV10": {"on_each_member's_sign": {"agree": 3, "disagree": 0}, "on_each_pair's_order": {"agree": 3, "disagree": 0}, "mean_difference": -52.1, "mean_absolute_difference_as_percent_of_the_mean_size": 7.1, "mean_absolute_difference_in_changes_between_members_as_percent_of_their_mean_size": 2.5}, "PBEsol against r²SCAN+rVV10": {"on_each_member's_sign": {"agree": 3, "disagree": 0}, "on_each_pair's_order": {"agree": 3, "disagree": 0}, "mean_difference": -101.0, "mean_absolute_difference_as_percent_of_the_mean_size": 13.7, "mean_absolute_difference_in_changes_between_members_as_percent_of_their_mean_size": 9.2}, "LDA against r²SCAN+rVV10": {"on_each_member's_sign": {"agree": 3, "disagree": 0}, "on_each_pair's_order": {"agree": 3, "disagree": 0}, "mean_difference": -46.1, "mean_absolute_difference_as_percent_of_the_mean_size": 6.2, "mean_absolute_difference_in_changes_between_members_as_percent_of_their_mean_size": 11.4}, "one-shot HSE06 against r²SCAN+rVV10": {"on_each_member's_sign": {"agree": 3, "disagree": 0}, "on_each_pair's_order": {"agree": 3, "disagree": 0}, "mean_difference": -88.7, "mean_absolute_difference_as_percent_of_the_mean_size": 12.0, "mean_absolute_difference_in_changes_between_members_as_percent_of_their_mean_size": 20.7}, "HSE06 against r²SCAN+rVV10": {"on_each_member's_sign": {"agree": 3, "disagree": 0}, "on_each_pair's_order": {"agree": 3, "disagree": 0}, "mean_difference": -89.3, "mean_absolute_difference_as_percent_of_the_mean_size": 12.1, "mean_absolute_difference_in_changes_between_members_as_percent_of_their_mean_size": 21.6}}}, {"quantity": "the film's gap, in eV", "methods_and_checks": ["Single points, in VASP unless another code is named, on r²SCAN+rVV10 structures that the learned potential PET-MAD searched, at 0 K with static nuclei. One-shot HSE06 is HSE06's energy and levels on r²SCAN+rVV10's orbitals, without self-consistency. The crystals' ionisation energies in HSE06, one-shot or self-consistent, against 9 from photoemission on oxides and GaN: 7% off on average (our mark is 10%), and 3 are too large in size; the changes between them are 71% off (mark 50%), and 24 of 27 go the right way. This missed our marks. A search with twice the effort, from another seed, found a lower form, by over 0.02 J/m², in 3 of 34 films with an ending or moved ions that keep their phase. The largest gain was 0.09 J/m², or 8% of their mean surface energy. The records give the forms so found, but a film with no such start may have missed as much. One-shot gaps are wider than self-consistent ones by 10% in TiO2, 32% in CeO2, and within 5% of them in our other compounds that had both."], "members": [{"member": "HfO2", "r²SCAN+rVV10": 3.79, "one-shot HSE06": 4.8, "HSE06": 4.74}, {"member": "ZrO2", "r²SCAN+rVV10": 3.37, "one-shot HSE06": 4.37, "HSE06": 4.3}, {"member": "Hf0.5Zr0.5O2", "r²SCAN+rVV10": 3.53, "one-shot HSE06": 4.54, "HSE06": 4.47}], "agreement": {"margin": 0.05, "all methods": {"on_each_member's_sign": {"agree": 3, "disagree": 0}, "on_each_pair's_order": {"agree": 3, "disagree": 0}}, "one-shot HSE06 against r²SCAN+rVV10": {"on_each_member's_sign": {"agree": 3, "disagree": 0}, "on_each_pair's_order": {"agree": 3, "disagree": 0}, "mean_difference": 1.01, "mean_absolute_difference_as_percent_of_the_mean_size": 28.3, "mean_absolute_difference_in_changes_between_members_as_percent_of_their_mean_size": 2.4}, "HSE06 against r²SCAN+rVV10": {"on_each_member's_sign": {"agree": 3, "disagree": 0}, "on_each_pair's_order": {"agree": 3, "disagree": 0}, "mean_difference": 0.94, "mean_absolute_difference_as_percent_of_the_mean_size": 26.4, "mean_absolute_difference_in_changes_between_members_as_percent_of_their_mean_size": 4.8}}}, {"quantity": "the crystal's ionisation energy through the film's faces, as their mean, in eV", "methods_and_checks": ["Single points, in VASP unless another code is named, on r²SCAN+rVV10 structures that the learned potential PET-MAD searched, at 0 K with static nuclei. One-shot HSE06 is HSE06's energy and levels on r²SCAN+rVV10's orbitals, without self-consistency. The crystals' ionisation energies in HSE06, one-shot or self-consistent, against 9 from photoemission on oxides and GaN: 7% off on average (our mark is 10%), and 3 are too large in size; the changes between them are 71% off (mark 50%), and 24 of 27 go the right way. This missed our marks. A search with twice the effort, from another seed, found a lower form, by over 0.02 J/m², in 3 of 34 films with an ending or moved ions that keep their phase. The largest gain was 0.09 J/m², or 8% of their mean surface energy. The records give the forms so found, but a film with no such start may have missed as much. One-shot gaps are wider than self-consistent ones by 10% in TiO2, 32% in CeO2, and within 5% of them in our other compounds that had both."], "members": [{"member": "HfO2", "r²SCAN+rVV10": 7.59, "one-shot HSE06": 8.35, "HSE06": 8.33}, {"member": "ZrO2", "r²SCAN+rVV10": 7.87, "one-shot HSE06": 8.61, "HSE06": 8.63}, {"member": "Hf0.5Zr0.5O2", "r²SCAN+rVV10": 7.87, "one-shot HSE06": 8.62, "HSE06": 8.63}], "agreement": {"margin": 0.05, "all methods": {"on_each_member's_sign": {"agree": 3, "disagree": 0}, "on_each_pair's_order": {"agree": 2, "disagree": 0, "too_close_to_tell": 1}}, "one-shot HSE06 against r²SCAN+rVV10": {"on_each_member's_sign": {"agree": 3, "disagree": 0}, "on_each_pair's_order": {"agree": 2, "disagree": 0, "too_close_to_tell": 1}, "mean_difference": 0.75, "mean_absolute_difference_as_percent_of_the_mean_size": 9.6, "mean_absolute_difference_in_changes_between_members_as_percent_of_their_mean_size": 7.1}, "HSE06 against r²SCAN+rVV10": {"on_each_member's_sign": {"agree": 3, "disagree": 0}, "on_each_pair's_order": {"agree": 2, "disagree": 0, "too_close_to_tell": 1}, "mean_difference": 0.753, "mean_absolute_difference_as_percent_of_the_mean_size": 9.7, "mean_absolute_difference_in_changes_between_members_as_percent_of_their_mean_size": 7.1}}}, {"quantity": "the mean surface stress, in N/m", "methods_and_checks": ["Single points, in VASP unless another code is named, on r²SCAN+rVV10 structures that the learned potential PET-MAD searched, at 0 K with static nuclei. One-shot HSE06 is HSE06's energy and levels on r²SCAN+rVV10's orbitals, without self-consistency. It hasn't been checked against measurements. A search with twice the effort, from another seed, found a lower form, by over 0.02 J/m², in 3 of 34 films with an ending or moved ions that keep their phase. The largest gain was 0.09 J/m², or 8% of their mean surface energy. The records give the forms so found, but a film with no such start may have missed as much."], "members": [{"member": "HfO2", "r²SCAN+rVV10": -0.89}, {"member": "ZrO2", "r²SCAN+rVV10": -0.73}, {"member": "Hf0.5Zr0.5O2", "r²SCAN+rVV10": -0.85}]}, {"quantity": "the vacuum's level beside the polarisation's negative face, over that beside its positive one, in eV", "methods_and_checks": ["Single points, in VASP unless another code is named, on r²SCAN+rVV10 structures that the learned potential PET-MAD searched, at 0 K with static nuclei. One-shot HSE06 is HSE06's energy and levels on r²SCAN+rVV10's orbitals, without self-consistency. It hasn't been checked against measurements. A search with twice the effort, from another seed, found a lower form, by over 0.02 J/m², in 3 of 34 films with an ending or moved ions that keep their phase. The largest gain was 0.09 J/m², or 8% of their mean surface energy. The records give the forms so found, but a film with no such start may have missed as much."], "members": [{"member": "HfO2", "r²SCAN+rVV10": 0.35, "r²SCAN": 0.36, "PBEsol": 0.35, "LDA": 0.36}, {"member": "ZrO2", "r²SCAN+rVV10": -0.48, "r²SCAN": -0.48, "PBEsol": -0.41, "LDA": -0.41}, {"member": "Hf0.5Zr0.5O2", "r²SCAN+rVV10": -0.43, "r²SCAN": -0.43, "PBEsol": -0.36, "LDA": -0.35}], "agreement": {"margin": 0.05, "all methods": {"on_each_member's_sign": {"agree": 3, "disagree": 0}, "on_each_pair's_order": {"agree": 2, "disagree": 0, "too_close_to_tell": 1}}, "r²SCAN against r²SCAN+rVV10": {"on_each_member's_sign": {"agree": 3, "disagree": 0}, "on_each_pair's_order": {"agree": 2, "disagree": 0, "too_close_to_tell": 1}, "mean_difference": 0.00333, "mean_absolute_difference_as_percent_of_the_mean_size": 0.8, "mean_absolute_difference_in_changes_between_members_as_percent_of_their_mean_size": 1.2}, "PBEsol against r²SCAN+rVV10": {"on_each_member's_sign": {"agree": 3, "disagree": 0}, "on_each_pair's_order": {"agree": 2, "disagree": 0, "too_close_to_tell": 1}, "mean_difference": 0.0467, "mean_absolute_difference_as_percent_of_the_mean_size": 11.1, "mean_absolute_difference_in_changes_between_members_as_percent_of_their_mean_size": 8.4}, "LDA against r²SCAN+rVV10": {"on_each_member's_sign": {"agree": 3, "disagree": 0}, "on_each_pair's_order": {"agree": 2, "disagree": 0, "too_close_to_tell": 1}, "mean_difference": 0.0533, "mean_absolute_difference_as_percent_of_the_mean_size": 12.7, "mean_absolute_difference_in_changes_between_members_as_percent_of_their_mean_size": 8.4}}}, {"quantity": "the polar shift in the film's middle, as a percentage of the crystal's", "methods_and_checks": ["Single points, in VASP unless another code is named, on r²SCAN+rVV10 structures that the learned potential PET-MAD searched, at 0 K with static nuclei. One-shot HSE06 is HSE06's energy and levels on r²SCAN+rVV10's orbitals, without self-consistency. It hasn't been checked against measurements. A search with twice the effort, from another seed, found a lower form, by over 0.02 J/m², in 3 of 34 films with an ending or moved ions that keep their phase. The largest gain was 0.09 J/m², or 8% of their mean surface energy. The records give the forms so found, but a film with no such start may have missed as much."], "members": [{"member": "HfO2", "r²SCAN+rVV10": 110.0}, {"member": "ZrO2", "r²SCAN+rVV10": 108.0}, {"member": "Hf0.5Zr0.5O2", "r²SCAN+rVV10": 108.0}]}]}